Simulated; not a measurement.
{"formula": "IrAgIn4", "space_group": "I4/mcm", "property": "electric field gradients and quadrupole couplings", "method": {"name": "r²SCAN", "program": "dft", "known_error": "These runs use's own PAW data, which differ from the ground state's."}, "notes": ["The gradients are for atoms at rest. Vzz is the tensor's principal value of largest size. A coupling is the size of eQVzz/h, for the isotope's tabulated quadrupole moment Q (Stone, IAEA, INDC(NDS)-0833, 2021).", "Spin–orbit coupling is left out, which can move the gradients at and beside Ir and In. In our tests it moved some heavy elements' by next to nothing, and Bi's in Bi₂Se₃ by over half."], "caution": "Some of these results are doubtful; see the notes after them.", "values": {"sites": {"Ir": {"Vzz_1e21_V_per_m2": 2.99, "asymmetry": 0.0, "Vzz_axis": "along c (towards a neighbouring Ag)", "isotope": "191Ir", "quadrupole_coupling_size_MHz": 59.0, "highest_NQR_line_MHz": 29.5}, "Ag": {"Vzz_1e21_V_per_m2": -11.2, "asymmetry": 0.0}, "In": {"Vzz_1e21_V_per_m2": 12.9, "asymmetry": 0.93, "isotope": "115In", "quadrupole_coupling_size_MHz": 240, "highest_NQR_line_MHz": 37.0}}}, "structure": {"cell": {"a": 6.677, "c": 11.411}, "sites": [["Ir", "4a", 0, 0, 0.25], ["Ag", "4c", 0, 0, 0], ["In", "16l", 0.162, 0.662, 0.1369]], "relaxed_in": "r²SCAN", "starting_structure": "a calculated one, made by putting other elements into a structure from the Materials Project or the Crystallography Open Database and relaxing it with the learned potential PET-OMat"}, "ground_state": {"method": "r²SCAN", "program": "dft", "energy_above_hull_meV_per_atom": 52, "magnetic_order": "none"}, "notes_on_the_results": {"notes": ["At Ir, a coarser mesh of k-points changes the gradient by 10%.", "By Löwdin's projections in the DFT code, Ir's d orbitals hold 8.27 electrons, and dxy + dx²−y² − (dxz + dyz)/2 − dz² is +0.06, with z along the axis of Vzz. These counts move charge from anions to cations, so they compare only between sites with like neighbours, and to about 0.03 electron. A positive imbalance makes Vzz more positive, but uneven p orbitals, which aren't counted, often outweigh it.", "The gradient at Ir is less sure than the known error says.", "At Ag and In, a coarser mesh of k-points may change the gradient by up to a quarter, or by 0.04 × 10²¹ V/m² where it is small.", "Where the asymmetry is near 1, Vzz's sign and axis say little."]}, "run_times": {"this_property": ["r²SCAN single point with electric field gradients (12 atoms, 800 k-points): 86 s on 4 vCPUs (Intel Xeon).", "r²SCAN single point with electric field gradients on a coarser k-mesh as a check (12 atoms, 432 k-points): 25 s on 4 vCPUs (Intel Xeon).", "r²SCAN single point (12 atoms, 432 k-points): 36 s on 4 vCPUs (AMD EPYC).", "Together these used 9.8 vCPU-minutes."]}}